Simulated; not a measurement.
{"formula": "FeNiRhPd", "space_group": "Pmmm", "property": "magnetic ground state among collinear orders", "method": {"name": "r²SCAN", "program": "dft", "known_error": "On metals of V to Ni other than oxides and halides in our tests, it told rightly whether a magnet has a net moment or is an antiferromagnet in 82 of 96, made strong magnets' net moments 14% too large on average, and gave moments to 13 of 22 that have no magnetic order. Its competing phases and elements may have used any of our builds. Put on one zero, their energies agreed within 0.13 meV per atom in nine of ten, but about one magnetic run in fifty ended in another state."}, "notes": ["The moments are spins alone, and a site's is that within a sphere whose radius is about 0.4 of its atom's shortest bond.", "Moments that are too large can reverse the polarisation's sign, as they do in iron.", "r²SCAN puts the magnetic metals Cr, Fe and Co too low in energy beside many of their compounds, so one that has been made can seem unstable, most of all where that element is among its competing phases.", "In our tests r²SCAN made most magnetic metals' net moments too large, a few by over half. A weak moment can be several times too large, and even a large one may not be real."], "caution": "Some of these results are doubtful; see the notes after them.", "values": {"magnetic_order": "ferromagnetic", "kind_of_order_is_decided_in_this_method": true, "net_moment_μB_per_formula_unit": 5.4, "magnetisation_T": 1.21, "site_moments_μB": {"Fe": 3.4, "Ni": 0.98, "Rh": 0.89, "Pd": 0.39}, "spin_polarisation_at_fermi_level_percent": -26, "list_of_orders": [{"order": "parallel spins", "energy_meV_per_magnetic_atom": 0}, {"order": "spins opposed in half of the Fe–Fe pairs at 3.55 Å, none at 3.79 Å and none at 3.88 Å", "energy_meV_per_magnetic_atom": 59}, {"order": "spins opposed in none of the Fe–Fe pairs at 3.55 Å, all at 3.79 Å and all at 3.88 Å", "energy_meV_per_magnetic_atom": 95}, {"order": "spins opposed in all of the Fe–Fe pairs at 3.55 Å, none at 3.79 Å and none at 3.88 Å", "energy_meV_per_magnetic_atom": 120}]}, "structure": {"cell": {"a": 3.542, "b": 3.802, "c": 3.876}, "sites": [["Fe", "1a", 0, 0, 0], ["Ni", "1g", 0, 0.5, 0.5], ["Rh", "1f", 0.5, 0.5, 0], ["Pd", "1d", 0.5, 0, 0.5]], "relaxed_in": "r²SCAN", "starting_structure": "a calculated one from the Alexandria database"}, "ground_state": {"method": "r²SCAN", "program": "dft", "energy_above_hull_meV_per_atom": 34}, "notes_on_the_results": {"notes": ["By their coarse meshes of k-points, the list's energies can be several meV off.", "The polarisation is averaged over about 0.1 eV, and is negative since it favours the minority spin.", "This is the lowest state found from 11 collinear starts. The list's distances and energies, per Fe or Ni atom, are from rougher runs with fewer k-points, on the structure relaxed from parallel spins. With the two compared states relaxed and with the full k-points, the best other state of short period (spins opposed in none of the pairs at 3.55 Å, all at 3.79 Å and all at 3.88 Å) lies 94 meV per Fe or Ni atom higher. An order that turns over less often, as with two layers up and two down, or unevenly, as with one spin in four, lies closer to parallel spins, at +59 meV per Fe or Ni atom in the rougher runs, but isn't counted as the best other state. The list leaves out further states, from +125 up.", "The ground state leaves out spin–orbit coupling, which is strong on Rh, and can change or remove the moments, and with them the order and any gap."]}}